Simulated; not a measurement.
{"formula": "GaSnON", "space_group": "Pca2_1", "property": "spin–orbit splittings at the band edges", "method": {"name": "r²SCAN with spin–orbit coupling", "program": "dft", "known_error": "In our tests on 11 semiconductors with no atom heavier than tellurium, r²SCAN's split-off energies were typically 5% under the measured ones (in Carrier and Wei, arXiv:cond-mat/0403409), while its gaps are usually too narrow, and its spin splittings have had only one test against measurement (Sakano et al., arXiv:1205.3005)."}, "notes": ["The bands, and so the gap, were made self-consistent with spin–orbit coupling, with no atom moved.", "The remaining notes are on the crystal's structure and ground state.", "The gap in r²SCAN+rVV10 is typically 20 to 30% too narrow, by our tests."], "structure": {"cell": {"a": 5.531, "b": 8.757, "c": 5.156}, "sites": [["Ga", "4a", 0.0777, 0.0803, 0], ["Sn", "4a", 0.0429, 0.6787, 0.0132], ["O", "4a", 0.1057, 0.7534, 0.6279], ["N", "4a", 0.0955, 0.0962, 0.6267]], "relaxed_in": "r²SCAN+rVV10", "starting_structure": "a calculated one from the Open Quantum Materials Database"}, "values": {"r²SCAN_gap_without_the_coupling_eV": 2.24, "r²SCAN_gap_with_the_coupling_eV": 2.23, "valence_top_at": "Γ", "conduction_bottom_at": "Γ", "valence_spin_splitting_meV": 0, "valence_spin_splitting_coefficient_α_eV_Å": "under 0.05", "conduction_spin_splitting_meV": 0, "conduction_spin_splitting_coefficient_α_eV_Å": 0.15}, "ground_state": {"method": "r²SCAN+rVV10", "program": "dft", "energy_above_hull_meV_per_atom": 76, "magnetic_order": "none"}, "notes_on_the_results": {"notes": ["Without the coupling, neither edge is a threefold level that lies clear of the other bands, so no split-off energy is given.", "Spins at the valence edge: the band's two branches lie within 1 meV of each other. Near Γ they have no splitting that is linear in k, or one with a coefficient under 0.05 eV Å. The fit gives about 0.026, which is too small to be resolved here.", "Spins at the conduction edge: the band's two branches lie within 1 meV of each other. Near Γ they part by 2αk, with a linear coefficient α of 0.15 eV Å along [1 0 0] and next to nothing across it. The spins keep mostly to one axis, along [0 1 0]. Their component along it makes up 97% of their squared length, with each direction of k weighted by its splitting squared. Rashba's pattern makes up 67% of the spins' squared length, with the same weights."]}, "run_times": {"this_property": ["r²SCAN single point, 2 runs (16 atoms): 11 s (36 k-points) and 25 s (150 k-points) on 4 vCPUs (AMD EPYC).", "r²SCAN single point with band energies (16 atoms, 36 k-points, bands at 70 k-points): 11 s on 16 vCPUs (AMD EPYC).", "r²SCAN single point with band energies (16 atoms, 36 k-points, bands at 4 k-points): 12 s on 4 vCPUs (AMD EPYC).", "r²SCAN+SOC single point with band energies (16 atoms, 36 k-points, with a search for the band edges over many further k-points): 46 s on 16 vCPUs (AMD EPYC).", "Together these used 18 vCPU-minutes."]}}